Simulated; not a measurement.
{"formula": "YCu2Ga3", "space_group": "P6/mmm", "property": "plasma frequency and Fermi velocity", "method": {"name": "r²SCAN", "program": "The DFT code and BoltzTraP2 26.3.1", "known_error": "In our tests on 28 metals, its plasma frequencies missed the measured ones by 13% in the median and were mostly too high, most of all in the magnets Fe and FeSn, at 1.7 and 2.6 times the measured."}, "notes": ["BoltzTraP2 interpolated the bands from 189 irreducible k-points. The sums over the Fermi surface are at 300 K, without spin–orbit coupling. The plasma frequency is Drude's, unscreened. All electrons are taken to have one mean free path λ, which isn't calculated. Correlations that make electrons heavier are left out."], "values": {"plasma_frequency_eV": 5.09, "rms_fermi_velocity_1e5_m_per_s": 7.99, "resistivity_times_mean_free_path_1e-16_ohm_m2": 15.6, "lowest_plasma_frequency_eV": 4.89, "highest_plasma_frequency_eV": 5.19, "resistivity_times_mean_free_path_along_best_axis_1e-16_ohm_m2": 14.9, "resistivity_times_mean_free_path_along_worst_axis_1e-16_ohm_m2": 17.2}, "structure": {"cell": {"a": 5.269, "c": 4.025}, "sites": [["Y", "1a", 0, 0, 0], ["Cu", "2c", "1/3", "2/3", 0], ["Ga", "3g", 0.5, 0, 0.5]], "relaxed_in": "r²SCAN", "starting_structure": "a calculated one from the Alexandria database"}, "ground_state": {"method": "r²SCAN", "program": "dft", "energy_above_hull_meV_per_atom": 48, "magnetic_order": "none"}, "notes_on_the_results": {"notes": ["The plasma frequency is 5.19 eV in the ab plane and 4.89 along c, with a root mean square of 5.09. On their own k-mesh, these sums have 0.25 states per eV and atom at the Fermi level.", "The resistivity times λ is 14.9 × 10⁻¹⁶ Ω m² in the ab plane and 17.2 along c, with a harmonic mean of 15.6.", "The remaining notes are on the crystal's structure and ground state.", "Another structure of this formula, one from Alexandria in space group C2/m, lies 14 meV per atom below the crystal."]}, "run_times": {"this_property": ["r²SCAN single point with band energies, 3 runs (6 atoms, 640 k-points): from 12 s (bands at 84 k-points) to 35 s (bands at 320 k-points) on 4 vCPUs (Intel Xeon), summing to 63 s.", "BoltzTraP2, band interpolation and Boltzmann transport, 2 runs (6 atoms, 4 bands): 8 s (84 irreducible k-points) and 8 s (189 irreducible k-points) on 4 vCPUs (AMD EPYC).", "Together these used 5.3 vCPU-minutes."]}}